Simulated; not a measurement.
{"formula": "BaYAgSe3", "space_group": "P2_1/m", "property": "orbital make-up of the electronic states", "method": {"name": "r²SCAN+rVV10, with Löwdin's projections of the states", "program": "our DFT code", "known_error": "In our tests on 61 crystals, our DFT code and VASP agreed within 0.05 eV on a centre and 1 point on a share nine times in ten, but another choice of orbitals often changes a share by 10 to 60% of itself, and typically moves a centre by 0.1 eV, or by 0.3 for an early metal's d and 0.7 for a metal's p."}, "notes": ["Our DFT code projects the states on free atoms' orbitals, made orthogonal by Löwdin's method, and our own script averages over energy, so counts and shares are approximate.", "A shell's centre is the mean energy of the middle 80% of its filled states, over all its element's atoms, and its marks are the means around their 10% and 90% points. Its count includes its share of the bonds, so a formally empty shell has one too.", "Energies are from the valence-band top, and states are counted down to −12 eV, or −17 for Ba 5p, Y 4d and Se 4p. A shell may have gaps between its marks, so its centre is a mean and needn't be a level. Weight in a distant band can pull a mark far out, and the centre too.", "The shares of the highest filled and the lowest empty state are means over any states that are degenerate with them. Those within 0.3 eV can differ, since a flatter band nearby can outweigh that state.", "The rest of the states lies in shells that aren't named, such as most elements' outer s, or in no orbital, as between the atoms. Most metals' empty p shells aren't projected on, so their neighbours' counts and shares take in part of that weight.", "The empty d shell of Ba is projected on for the shares, and not for the counts.", "The d shells of Ba and Y are wide enough to take in part of the neighbours' states, so their weight in the filled states can be too high.", "These states are calculated without spin–orbit coupling, which would split Ba 5p and Se 4p.", "The remaining notes are on the crystal's structure and ground state.", "r²SCAN+rVV10 puts Cu's and Ag's filled d levels too high, so such a compound's gap is typically 0.6 to 1.1 eV too narrow, and can close."], "structure": {"cell": {"a": 8.602, "b": 4.232, "c": 9.459, "beta": 105.95}, "sites": [["Ag", "2e", 0.0858, 0.25, 0.0883], ["Ba", "2e", 0.207, 0.25, 0.7493], ["Y", "2e", 0.6787, 0.25, 0.6587], ["Se", "2e", 0.1033, 0.25, 0.3721], ["Se", "2e", 0.5503, 0.25, 0.3448], ["Se", "2e", 0.7471, 0.25, 0.9718]], "relaxed_in": "r²SCAN+rVV10", "starting_structure": "a calculated one from the Alexandria database"}, "values": {"filled_shells": {"Ag 4d": {"electrons_per_atom": 9.8, "centre_eV": -3.93, "lower_mark_eV": -4.8, "upper_mark_eV": -1.9}, "Ba 5p": {"electrons_per_atom": 6.0, "centre_eV": -12.93, "lower_mark_eV": -13.5, "upper_mark_eV": -12.0}, "Y 4d": {"electrons_per_atom": 1.8, "centre_eV": null, "lower_mark_eV": null, "upper_mark_eV": -1.4}, "Se 4p": {"electrons_per_atom": 5.0, "centre_eV": -2.27, "lower_mark_eV": -4.1, "upper_mark_eV": -0.9}}, "shares_within_0.3_eV_of_the_valence_band_top_percent": {"Se 4p": 72, "Ag 4d": 20, "Ba 5d": 4, "Y 4d": 3, "the rest": 2}, "shares_within_0.3_eV_of_the_conduction_band_bottom_percent": {"Y 4d": 51, "Ba 5d": 34, "Se 4p": 7, "Ag 4d": 1, "the rest": 7}, "shares_of_the_highest_filled_state_percent": {"Se 4p": 76, "Ag 4d": 18, "Ba 5d": 3, "Y 4d": 2, "the rest": 1}, "shares_of_the_lowest_empty_state_percent": {"Y 4d": 51, "Ba 5d": 37, "Se 4p": 5, "the rest": 7}}, "ground_state": {"method": "r²SCAN+rVV10", "program": "our DFT code", "energy_above_hull_meV_per_atom": 8, "magnetic_order": "none"}, "notes_on_the_results": {"notes": ["Part of Y 4d lies far down, among the s bands, which pull its lower mark down to −11.2 eV, and can pull its centre too, which comes out at −3.30 eV, so neither is given as a value.", "The highest energy at which Ba 5p holds most of the states is −12.67 eV, with no empty range between that and the next filled states.", "The remaining notes are on the crystal's structure and ground state.", "The crystal lies 8 meV per atom above another structure of this formula, a measured one (COD 1509225) in space group Cmcm."]}, "run_times": {"this_property": ["Our DFT code, r²SCAN+rVV10 single point with density of states, 2 runs (12 atoms, 54 k-points, 546-point k-mesh for the density of states): 35 to 43 s each on 16 vCPUs (AMD EPYC).", "Of these, the runs added for the analysis of the shells (methods run: r²SCAN+rVV10) used 9.3 vCPU-minutes.", "Of these, the runs added for the analysis of the band edges (methods run: r²SCAN+rVV10) used 11 vCPU-minutes.", "A calculation may also rest on runs that weren't added for it."]}}